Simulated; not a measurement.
{"formula": "BaSrYWO6", "space_group": "P2", "property": "relaxed structure and formation energy", "method": {"name": "r²SCAN+U (U = 3 eV on W)", "program": "dft", "known_error": "On oxides and halides with a U in our tests, it missed measured formation enthalpies by 0.03 eV per atom and volumes by 1% on average. Its competing phases and elements may have used any of our builds. Put on one zero, their energies agreed within 0.13 meV per atom in nine of ten, but about one magnetic run in fifty ended in another state."}, "notes": ["A learned potential took the relaxation's first steps, and DFT finished it. No distortion of lower symmetry was looked for, except any that an order of spins or orbitals brings, so the crystal may be unstable against one.", "The values with spin–orbit coupling rest on a further run, with no atom moved and the spins started along c. All the others leave it out.", "The hull is built from a list of measured and predicted phases of these elements, in the same method. Most of those were relaxed by a learned potential and then loosely by DFT, which in a few left the potential's cell as it was.", "The energies of the metals with a U, and of O₂, F₂ and Cl₂, each have a shift that is fitted to measured formation enthalpies.", "A label such as Ba1 counts that element's sites, in the structure's order.", "The formation energy isn't corrected for spin–orbit coupling.", "The gap in r²SCAN+U may be too narrow, but a U on Mo or W can also open a gap in a crystal that is really a metal.", "The magnetic orders were compared without spin–orbit coupling, which is strong on W, and can change which is lowest.", "r²SCAN+U can choose the wrong magnetic order, or give one to a crystal that really has none.", "A U can give moments to a compound with one d electron that really has none, as it does the metal SrVO₃, and VO₂, whose ions really pair.", "With a U, an order of the d orbitals can distort a crystal far more than it really does."], "caution": "Some of these results are doubtful; see the notes after them.", "structure": {"cell": {"a": 8.286, "b": 8.442, "c": 8.294, "beta": 90.11}, "sites": [["Ba", "1a", 0, 0, 0], ["Ba", "1b", 0, 0.008, 0.5], ["Ba", "1c", 0.5, 0.503, 0], ["Ba", "1d", 0.5, 0.0043, 0.5], ["Sr", "1a", 0, 0.5053, 0], ["Sr", "1b", 0, 0.502, 0.5], ["Sr", "1c", 0.5, 0.0084, 0], ["Sr", "1d", 0.5, 0.5115, 0.5], ["Y", "2e", 0.2502, 0.2562, 0.2496], ["Y", "2e", 0.2502, 0.7535, 0.7507], ["W", "2e", 0.2514, 0.2581, 0.7499], ["W", "2e", 0.2512, 0.7516, 0.2506], ["O", "2e", 0.0117, 0.2808, 0.7138], ["O", "2e", 0.0213, 0.7331, 0.2866], ["O", "2e", 0.2096, 0.731, 0.012], ["O", "2e", 0.2127, 0.2751, 0.9786], ["O", "2e", 0.2344, 0.0188, 0.762], ["O", "2e", 0.2335, 0.9916, 0.2398], ["O", "2e", 0.2744, 0.4939, 0.7319], ["O", "2e", 0.2752, 0.5167, 0.2666], ["O", "2e", 0.2838, 0.2486, 0.5207], ["O", "2e", 0.288, 0.7624, 0.4882], ["O", "2e", 0.4786, 0.7761, 0.21], ["O", "2e", 0.4879, 0.2327, 0.7913]], "relaxed_in": "r²SCAN+U (U = 3 eV on W)", "before_relaxation": {"source": "a calculated one from the Materials Project", "space_group": "P222", "cell": {"a": 8.421, "b": 8.444, "c": 8.463}, "sites": [["Ba", "1a", 0, 0, 0], ["Ba", "1c", 0, 0.5, 0], ["Ba", "1d", 0, 0, 0.5], ["Ba", "1h", 0.5, 0.5, 0.5], ["Sr", "1b", 0.5, 0, 0], ["Sr", "1e", 0.5, 0.5, 0], ["Sr", "1f", 0.5, 0, 0.5], ["Sr", "1g", 0, 0.5, 0.5], ["Y", "4u", 0.2521, 0.2504, 0.2501], ["W", "4u", 0.2525, 0.2504, 0.7503], ["O", "4u", 0.0164, 0.2292, 0.7256], ["O", "4u", 0.2195, 0.4856, 0.7183], ["O", "4u", 0.2299, 0.2752, 0.9875], ["O", "4u", 0.2819, 0.2182, 0.5132], ["O", "4u", 0.283, 0.0143, 0.7779], ["O", "4u", 0.4853, 0.2806, 0.7824]]}}, "values": {"formation_energy_eV_per_atom": -3.14, "energy_above_hull_meV_per_atom": 28, "band_gap_eV": 1.08, "gap_is_direct": false, "least_direct_gap_eV": 1.12, "density_g_per_cm3": 6.8, "volume_Å3_per_atom": 14.5, "magnetic_order": "ferromagnetic", "kind_of_order_is_decided_in_this_method": false, "net_moment_μB_per_formula_unit": 1.0, "band_gap_with_spin_orbit_eV": 1.05, "dimensions_of_bonding": 3, "is_polar": true, "nearest_neighbours_Å": {"W–O": 1.92, "Y–O": 2.2, "Sr–O": 2.57, "Ba–O": 2.7}, "neighbours": {"Ba1": "12 O (8 at 2.77 to 2.92 and 4 at 3.28 to 3.36 Å) [distorted BaO₁₂ cuboctahedron]", "Ba2": "12 O at 2.90 to 3.16 Å", "Ba3": "12 O at 2.87 to 3.08 Å", "Ba4": "12 O (4 at 2.70 to 2.74 and 8 at 3.09 to 3.10 Å) [distorted BaO₁₂ cuboctahedron]", "Sr1 and Sr2": "12 O (4 at 2.58 to 2.64 and 8 at 2.98 to 3.25 Å) [distorted SrO₁₂ cuboctahedron]", "Sr3": "12 O (4 at 2.57 to 2.63 and 8 at 2.95 to 3.36 Å) [distorted SrO₁₂ cuboctahedron]", "Sr4": "12 O (8 at 2.68 to 2.86 and 4 at 3.29 to 3.37 Å) [distorted SrO₁₂ cuboctahedron]", "Y1 and Y2": "6 O at 2.20 to 2.28 Å [YO₆ octahedron]", "W1 and W2": "6 O at 1.92 to 2.03 Å [WO₆ octahedron]", "O1, O2 and O10": "1 W at 1.93 to 2.02 Å, 1 Y at 2.20 to 2.28 Å, 2 Sr (1 at 2.58 to 2.75 and 1 at 3.04 to 3.25 Å) and 2 Ba (1 at 2.70 to 2.92 and 1 at 3.16 to 3.36 Å)", "O3 and O12": "1 W at 2.00 to 2.02 Å, 1 Y at 2.20 to 2.21 Å, 1 Sr at 2.57 to 2.58 Å and 2 Ba at 2.86 to 3.09 Å", "O4 and O11": "1 W at 1.93 Å, 1 Y at 2.27 to 2.28 Å, 2 Sr (1 at 2.63 and 1 at 3.28 to 3.29 Å) and 2 Ba at 2.90 to 3.09 Å", "O5 and O6": "1 W at 2.03 Å, 1 Y at 2.24 to 2.25 Å, 3 Ba at 2.77 to 3.10 Å and 1 Sr at 2.95 to 2.98 Å", "O7 and O8": "1 W at 2.00 to 2.01 Å, 1 Y at 2.21 Å, 3 Sr at 2.68 to 3.18 Å and 1 Ba at 2.90 Å", "O9": "1 W at 1.92 Å, 1 Y at 2.27 Å, 2 Ba at 2.74 and 3.11 Å and 2 Sr at 2.86 and 3.18 Å"}, "shortest_distances_of_other_pairs_Å": {"Sr–W": 3.55, "Sr–Y": 3.58, "Ba–W": 3.58, "Ba–Y": 3.59}, "lowest_mixture_of_other_formulas": [{"formula": "Ba6Y2W3O18", "space_group": "R-3m", "share_of_atoms": 0.483, "formation_energy_eV_per_atom": -3.128, "structure_is_by_analogy": true}, {"formula": "Sr3WO6", "space_group": "Cc", "share_of_atoms": 0.333, "formation_energy_eV_per_atom": -2.989, "structure_is_from": "the Materials Project"}, {"formula": "Y2O3", "space_group": "Ia-3", "share_of_atoms": 0.167, "formation_energy_eV_per_atom": -3.96, "structure_is_from": "the Materials Project"}, {"formula": "W", "share_of_atoms": 0.017}], "energy_above_that_mixture_meV_per_atom": 28}, "notes_on_the_results": {"notes": ["The lowest orders that were compared lie within 1 meV per magnetic atom of each other, so in this method the crystal would order only below about 10 K, if at all, unless other pairs of spins couple more strongly.", "The crystal's relaxation began in space group P222 with 40 atoms in the primitive cell, and didn't keep that symmetry.", "Through their 12 O, Ba1 and Ba4 each share faces with 2 Ba, 4 Sr, 4 Y and 4 W, and corners with 8 Ba and 4 Sr. Through its 12 O, Ba2 shares faces with 4 Ba, 2 Sr, 4 Y and 4 W, and corners with 12 Sr. Through its 12 O, Ba3 shares faces with 6 Sr, 4 Y and 4 W, and corners with 8 Ba and 4 Sr. Through their 12 O, Sr1 and Sr4 each share faces with 4 Ba, 2 Sr, 4 Y and 4 W, and corners with 4 Ba and 8 Sr. Through its 12 O, Sr2 shares faces with 2 Ba, 4 Sr, 4 Y and 4 W, and corners with 12 Ba. Through its 12 O, Sr3 shares faces with 6 Ba, 4 Y and 4 W, and corners with 4 Ba and 8 Sr. Through its 6 O, each Y shares faces with 4 Ba and 4 Sr, and corners with 6 W. Through its 6 O, each W shares faces with 4 Ba and 4 Sr, and corners with 6 Y.", "The formation energy is relative to bcc Ba, fcc Sr (ferromagnetic in r²SCAN, unlike the real metal; the moments lower that metal by about 8 meV per Sr atom), hcp Y (ferromagnetic in r²SCAN, unlike the real metal; the moments lower that metal by about 40 meV per Y atom), W's fitted energy and O₂'s fitted energy.", "Another structure of this formula, one from the Materials Project in space group Cm, lies 1 meV per atom below the crystal, which counts as a tie, and has nearly the same volume.", "The lowest calculated mixture of competing phases rests on the fitted energy of W, with which that metal's compounds are usually off by 0.1 eV for each of its atoms, and seldom by over 0.3. Alloys and other metal-rich compounds of W are left out in r²SCAN+U, and one of them might lower the mixture.", "The magnetic order is undecided, since the lowest states are too close to rank with confidence.", "The gap depends on the order: in r²SCAN+U and on the same k-points, another state, with opposed spins and no net moment, has a gap that is 0.23 eV wider.", "Occupations of the d shells' natural orbitals, out of 1 for each spin, with U = 3 eV on W: W1, majority 0.96, 0.39, 0.36, 0.31, 0.29 and minority 0.37, 0.35, 0.27, 0.26, 0.22; W2, majority 0.96, 0.38, 0.36, 0.31, 0.29 and minority 0.37, 0.36, 0.27, 0.26, 0.22.", "The electrons with a U may settle in several states, and this is the lowest that a search found in this cell. The orbitals with a U have less symmetry than the starting structure, and the atoms were free to follow.", "The band gap is indirect, from the zone-boundary point k = (0.5, 0.5, −0.5) to Γ. Both edges of the gap belong to the majority spin. The least direct gap within one spin lies at the zone-boundary point k = (0, 0.5, 0). Here k is in the reciprocal axes of the conventional cell."]}, "run_times": {"relaxation_and_ground_state": ["The learned potential PET-MAD, first guess at the structure, which DFT may not use (40 atoms): 19 s on 4 vCPUs (AMD EPYC).", "r²SCAN+U single point, 43 runs: from 8 s (40 atoms, 12 k-points, spin-polarised, light settings) to 1.8 min (80 atoms, 8 k-points, spin-polarised, light settings) on 16 vCPUs, summing to 31 min.", "r²SCAN+U search for the lowest filling of the orbitals, 3 runs (40 atoms, 4 k-points, spin-polarised, light settings): 43 s to 40 min each on 4 vCPUs, summing to 53 min.", "r²SCAN+U relaxation, 8 runs (spin-polarised): from 23 s (40 atoms, 3×3×3 k-mesh, 2 steps) to 4.0 min (40 atoms, 96 k-points, 6 steps) on 16 vCPUs, summing to 20 min.", "r²SCAN+U single point with band energies, 3 runs (40 atoms, spin-polarised): from 34 s (16 k-points, bands at 14 k-points) to 2.6 min (96 k-points, bands at 25 k-points) on 16 vCPUs, summing to 4.6 min.", "r²SCAN+U+SOC single point with band energies (40 atoms, 16 k-points, bands at 14 k-points): 2.1 min on 16 vCPUs (Intel Xeon).", "Together these used 19 vCPU-hours."]}}